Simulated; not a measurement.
{"formula": "Y2CuGa2", "space_group": "C2/m", "property": "relaxed structure and formation energy", "method": {"name": "r²SCAN", "program": "dft", "known_error": "On alloys and other crystals with few anions or none in our tests, it missed measured formation enthalpies by 0.05 eV per atom and volumes by 1.5% on average. Its competing phases and elements may have used any of our builds. Put on one zero, their energies agreed within 0.13 meV per atom in nine of ten, but about one magnetic run in fifty ended in another state."}, "notes": ["A learned potential took the relaxation's first steps, and DFT finished it. No distortion of lower symmetry was looked for, except any that an order of spins or orbitals brings, so the crystal may be unstable against one.", "The hull is built from a list of measured and predicted phases of these elements, in the same method. Most of those were relaxed by a learned potential and then loosely by DFT, which in a few left the potential's cell as it was.", "In our tests the cohesive energies of 22 transition metals missed by 0.4 eV per atom on average, and a compound carries its elements' errors in proportion.", "The states at the Fermi level are averaged over about 0.1 eV.", "A label such as Y1 counts that element's sites, in the structure's order.", "The formation energy is relative to hcp Y (ferromagnetic in r²SCAN, unlike the real metal; the moments lower that metal by about 40 meV per Y atom), fcc Cu and α-Ga.", "Our list of phases has no other structure of this formula, so none was compared."], "values": {"formation_energy_eV_per_atom": -0.638, "energy_above_hull_meV_per_atom": 16, "cohesive_energy_eV_per_atom": 4.2, "band_gap_eV": 0.0, "states_at_fermi_level_per_eV_per_atom": 0.44, "unenhanced_sommerfeld_coefficient_mJ_per_K2_per_mol_of_atoms": 1.04, "density_g_per_cm3": 6.07, "volume_Å3_per_atom": 20.85, "magnetic_order": "none", "dimensions_of_bonding": 3, "is_polar": false, "nearest_neighbours_Å": {"Cu–Ga": 2.48, "Y–Cu": 3.02, "Y–Ga": 3.02}, "neighbours": {"Y1": "4 Cu (2 at 3.02, 1 at 3.12 and 1 at 3.13 Å), 7 Ga at 3.02 to 3.23 Å and 2 Y at 3.56 and 3.69 Å", "Y2": "6 Ga at 3.03 to 3.08 Å, 2 Cu at 3.16 Å and 6 Y at 3.49 to 3.82 Å", "Cu": "4 Ga (2 at 2.48, 1 at 2.56 and 1 at 2.83 Å) and 6 Y at 3.02 to 3.16 Å", "Ga1": "3 Cu (2 at 2.48 and 1 at 2.83 Å), 1 Ga at 2.65 Å and 6 Y at 3.02 to 3.23 Å", "Ga2": "1 Cu at 2.56 Å, 1 Ga at 2.63 Å (Cu–Ga–Ga 110°) and 7 Y (3 at 3.04, 2 at 3.06 and 2 at 3.08 Å)"}, "shortest_distances_of_other_pairs_Å": {"Cu–Cu": 3.74}, "lowest_mixture_of_other_formulas": [{"formula": "YCuGa", "space_group": "Pnma", "share_of_atoms": 0.6, "formation_energy_eV_per_atom": -0.58, "structure_is_from": "Alexandria"}, {"formula": "YGa", "space_group": "Cmcm", "share_of_atoms": 0.4, "formation_energy_eV_per_atom": -0.764, "structure_is_from": "the Materials Project"}], "energy_above_that_mixture_meV_per_atom": 16}, "structure": {"cell": {"a": 10.462, "b": 4.309, "c": 10.502, "beta": 118.26}, "sites": [["Y", "4i", 0.0213, 0, 0.3356], ["Y", "4i", 0.188, 0, 0.1084], ["Cu", "4i", 0.2721, 0, 0.6549], ["Ga", "4i", 0.3562, 0, 0.4357], ["Ga", "4i", 0.4818, 0, 0.1156]], "relaxed_in": "r²SCAN", "before_relaxation": {"source": "a calculated one from the Alexandria database", "space_group": "C2/m", "cell": {"a": 10.52, "b": 4.344, "c": 10.521, "beta": 118.24}, "sites": [["Y", "4i", 0.0176, 0, 0.3333], ["Y", "4i", 0.1878, 0, 0.1077], ["Cu", "4i", 0.2733, 0, 0.654], ["Ga", "4i", 0.3558, 0, 0.4368], ["Ga", "4i", 0.4804, 0, 0.1158]]}}, "notes_on_the_results": {"notes": ["The relaxed crystal is itself among the listed phases, one from Alexandria.", "No lower state came from starting with parallel or opposed spins."]}, "run_times": {"relaxation_and_ground_state": ["The learned potential PET-MAD, first guess at the structure, which DFT may not use (10 atoms): 15 s on 4 vCPUs (AMD EPYC).", "r²SCAN single point, 4 runs (10 atoms): from 13 s (192 k-points, light settings) to 27 s (60 k-points, spin-polarised) on 4 vCPUs (AMD EPYC), summing to 76 s.", "r²SCAN single point, 9 runs: from 11 s (10 atoms, 192 k-points, spin-polarised, light settings) to 36 s (20 atoms, 96 k-points, spin-polarised, light settings) on 16 vCPUs (AMD EPYC), summing to 3.1 min.", "r²SCAN relaxation (10 atoms, 240 k-points, 6 steps): 10 s on 16 vCPUs (AMD EPYC).", "r²SCAN single point with band energies (10 atoms, 240 k-points, bands at 283 k-points): 18 s on 16 vCPUs (AMD EPYC).", "Together these used 63 vCPU-minutes."]}}